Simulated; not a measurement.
{"formula": "NiCr3S6", "space_group": "R-3", "property": "a calculation that gave no result", "of": {"calculation": "magnetocrystalline anisotropy", "settings": {"functional": "r2SCAN", "self-consistent": false}}, "method": {"name": "magnetocrystalline anisotropy, for the crystal as relaxed in r²SCAN", "program": "dft"}, "notes": ["The remaining notes are on the crystal's structure and ground state.", "Without a U, r²SCAN can turn an insulating sulfide or selenide with moments into a metal, as r²SCAN did GaV₄S₈ in our tests, though most such metals had no gap in HSE06 either.", "r²SCAN can give a metal moments that are too large, or that the real one lacks, and can choose the wrong order."], "caution": "The crystal's structure or ground state is in some doubt; see the notes after the results.", "structure": {"cell": {"a": 5.954, "c": 16.455}, "sites": [["Ni", "3a", 0, 0, 0], ["Cr", "3b", 0, 0, 0.5], ["Cr", "6c", 0, 0, 0.1757], ["S", "18f", 0.006, 0.3461, 0.7534]], "relaxed_in": "r²SCAN", "starting_structure": "a calculated one from the Alexandria database"}, "ground_state": {"method": "r²SCAN", "program": "dft", "energy_above_hull_meV_per_atom": 50, "magnetic_order": "ferrimagnetic"}, "notes_on_the_results": {"notes": ["The anisotropy is not settled, since spin–orbit coupling cants the spins or mixes the levels too strongly for second variation to hold. Second variation gives K = 0.093 MJ/m³, which isn't given as a value. Spin–orbit coupling is added to the collinear state by second variation. In r²SCAN the spin moments within atomic spheres are Ni −1.24, Cr1 2.54, Cr2 2.60, S −0.15 μB. The net spin moment gives μ₀M = 0.44 T. The magnetic atoms are taken to be those of Ni, Cr1 and Cr2. The finest k-mesh has 6,615 points, with 100 empty bands and a smearing of 0.1 eV.", "The remaining notes are on the crystal's structure and ground state.", "The Ni ions lie on a symmetry axis and, by a rough count from the net moment, may have their d level partly filled, and no run started from a Jahn–Teller distortion that alternates from ion to ion. So r²SCAN could have missed a gap that needs such a distortion, or an order of the orbitals or charges."]}, "run_times": {"this_calculation": ["r²SCAN single point with force-theorem magnetic anisotropy, 3 runs (10 atoms, 245 k-points, spin-polarised): from 28 s to 3.6 min (6,615-point k-mesh for the non-self-consistent bands) on 16 vCPUs (AMD EPYC), summing to 5.7 min.", "pymatgen, Ewald sums of magnetic dipoles: 2 s on 4 vCPUs (AMD EPYC).", "Together these used 91 vCPU-minutes."]}}